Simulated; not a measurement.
{"material": "amorphous As₃₅Ge₃₀Se₃₅", "family": "infrared chalcogenide glasses", "design": {"base": "Ge", "second": "Se", "second_percent": 35, "third": "As", "third_percent": 35, "fourth": null, "fourth_percent": 0}, "nominal_atomic_percent": {"As": 35.0, "Ge": 30.0, "Se": 35.0}, "method": "A learned potential (a NEP) cooled 6 melts of about 100 atoms (starting temperature 1200 K) at 0.7 K/ps, under 0.3 GPa, and another, PET-MAD, annealed them. r²SCAN+rVV10 then relaxed each glass's atoms and volume at 0 K. The melts were cooled under a load, which was chosen to bring six trial glasses near their measured densities. So fast a quench leaves more disorder than a real glass has, and the composition may really crystallise or unmix. VASP then calculated the cells in r²SCAN+rVV10 at one k-point, without spin. A cell counts as relaxed if no force is over 0.15 eV/Å. A learned potential proposes how the ions follow a strain or a field, and directions in which it slides are pinned. That can leave one cell's modulus a fifth too high. The moduli are Voigt's averages, an upper bound. Neighbours are counted within 0.4 Å of the sum of their covalent radii but not across four-membered rings, and their means are over the atoms. The mean bond length averages each kind of bond's median. The formation energy is from the elements' crystals and molecules, whose runs had their own cutoff and k-meshes, with no correction. The electrons' responses are plain r²SCAN's. The spectrum is of independent electrons on a finer mesh, with the empty bands raised by HSE06's shift. Tauc's line is fitted where α is 100,000 to 400,000 per cm. The index is at 1550 nm, from that spectrum alone. The index leaves out the defects' absorption, below the Tauc gap or under 0.25 eV in r²SCAN. A nearly gapless cell's index can be a fifth from the others'.", "check_against_measurements": {"summary": "Against measurements on chalcogenide films and glasses, this method's mean error, and its root-mean-square error in a change, were: density 3% low and 4% (32 cases, and 1 with no value); Young's modulus 14% low and 20% (32 cases); index 7% high and 11% (18 cases); dielectric constant κ 4% high and 24% (8 cases, and 2 with no value); Tauc gap 22% low and 29% (27 cases). Over amorphous materials of all sorts, they were 1% high and 2% for 50 bond lengths, and 1% high and 13% for 53 coordination numbers. Between like materials the Tauc gap did no better than predicting no change. There were too few cases to judge dielectric constant κ. No formation energy or thermal conductivity was compared.", "properties": {"density": {"bar": "met", "least_change_taken_as_resolved": "10%"}, "Young's modulus": {"bar": "missed, with an error in a change of 20%, against a bar of 13% and 44% for predicting no change", "least_change_taken_as_resolved": "22%"}, "refractive index": {"bar": "missed, with an error in a change of 11%, against a bar of 3.5% and 22% for predicting no change", "least_change_taken_as_resolved": "13%"}, "mean bond length": {"bar": "missed, with an error in a change of 2.7% among films, against a bar of 2% and 22% for predicting no change", "least_change_taken_as_resolved": "4%"}, "mean coordination number": {"bar": "missed, with an error in a change of 13% (15% among films), against a bar of 10% and 69% for predicting no change", "least_change_taken_as_resolved": "17%"}}, "failed": {"Tauc gap, between like materials": "an error in a change of 29%, against a bar of 9% and 24% for predicting no change"}}, "remarks": ["Tauc's line is fitted to the cells' mean r²SCAN spectrum of independent electrons, raised by that much, where α is 100,000 to 400,000 cm⁻¹."], "caution": "Some of these results are doubtful; see the notes after them.", "density_g_per_cm3": {"mean": 4.707, "standard_error": 0.031, "cells": 6}, "youngs_modulus_gpa": {"mean": 30.035, "standard_error": 1.375, "cells": 6}, "refractive_index": {"mean": 3.665, "standard_error": 0.105, "cells": 4}, "static_dielectric_constant": {"mean": 15.269, "standard_error": 0.898, "cells": 4}, "tauc_gap_ev": {"mean": 0.832, "standard_error": 0.056, "cells": 4}, "mean_coordination": {"mean": 2.953, "standard_error": 0.003, "cells": 6}, "mean_bond_length_angstrom": {"mean": 2.454, "standard_error": 0.001, "cells": 6}, "formation_energy_ev_per_atom": {"mean": -0.037, "standard_error": 0.005, "cells": 6}, "reuss_lower_bound_on_youngs_modulus_gpa": 27.532, "neighbours": {"As": {"As": {"number": 1.676, "median_distance_angstrom": 2.493}, "Ge": {"number": 1.019, "median_distance_angstrom": 2.488}, "Se": {"number": 0.329, "median_distance_angstrom": 2.431}}, "Ge": {"As": {"number": 1.189, "median_distance_angstrom": 2.488}, "Ge": {"number": 0.5, "median_distance_angstrom": 2.525}, "Se": {"number": 2.122, "median_distance_angstrom": 2.412}}, "Se": {"As": {"number": 0.329, "median_distance_angstrom": 2.431}, "Ge": {"number": 1.819, "median_distance_angstrom": 2.412}}}, "spectrum": {"note": "Near and below the gap it includes the defect states that so fast a quench leaves.", "photon_energy_ev": [0.3, 0.8, 1.3, 1.8, 2.3, 2.8, 3.3, 3.8], "epsilon_2": [0.0, 1.867, 3.206, 5.631, 7.642, 9.164, 10.66, 11.57]}, "notes_on_the_results": {"remarks": ["Cell 4's response to a field is kept, but is doubtful. Its gap in r²SCAN is under 0.25 eV on the spectrum's finer mesh, and defect levels often inflate such a cell's ε∞, which here is 11.8.", "Where a cell's gap on that mesh is over 0.25 eV, ε∞ is 10.1, 10.5, 12.2.", "HSE06's highest filled and lowest empty levels at Γ, which may be a defect's, lie 1.02, 0.75, 0.68, 0.74 eV apart in the cells. It puts the six levels on each side of the gap 0.37 eV further apart, on average, than r²SCAN does.", "The cells' own indices are 3.467, 3.534, 3.929, 3.711, and those cells' mean density is 4.689 g/cm³."]}, "run_times": ["melt and quench on a learned NEP in LAMMPS, and an anneal on PET-MAD-S 1.6, 6 runs (97 to 103 atoms): 1,008 to 1,659 s each on 4 vCPUs (AMD EPYC).", "r²SCAN+rVV10 relaxation in VASP, 6 runs (97 to 103 atoms): 287 to 1,244 s each on 16 vCPUs (AMD EPYC, Intel Xeon).", "r²SCAN response to a field in VASP, 4 runs (97 to 103 atoms): 1,542 to 3,059 s each on 16 vCPUs (AMD EPYC).", "r²SCAN+rVV10 force constants in VASP, 4 runs (97 to 103 atoms): 534 to 862 s each on 16 vCPUs (AMD EPYC).", "r²SCAN+rVV10 elastic constants in VASP, 6 runs (97 to 103 atoms): 588 to 1,104 s each on 16 vCPUs (AMD EPYC).", "HSE06 levels in VASP, 4 runs (97 to 103 atoms): 221 to 532 s each on 16 vCPUs (AMD EPYC).", "r²SCAN optical spectrum in VASP, 4 runs (97 to 103 atoms): 378 to 640 s each on 16 vCPUs (AMD EPYC, Intel Xeon)."]}